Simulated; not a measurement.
{"formula": "TlBiS2", "space_group": "R-3m", "property": "quasiparticle band gap", "method": {"name": "G₀W₀ from r²SCAN, without phonons or spin–orbit coupling, but for the values that name the coupling", "program": "dft", "known_error": "In our tests on nine simple compounds of Tl, Pb or Bi, G₀W₀ from r²SCAN was 0.3 eV too wide on average with spin–orbit coupling."}, "notes": ["For the gap with spin–orbit coupling, each band edge is moved as the coupling moves it in r²SCAN.", "The DFT code gives the quasiparticle levels, and our own scripts extrapolate them in plane waves and k-points and interpolate them onto a denser mesh of k-points.", "The remaining notes are on the crystal's structure and ground state.", "The ground state's two gaps alone don't show whether spin–orbit coupling has inverted the bands."], "values": {"band_gap_eV": 0.93, "gap_type": "direct", "valence_top_at": "Γ", "conduction_bottom_at": "Γ", "least_direct_gap_eV": 0.93, "numerical_error_eV": 0.06, "quasiparticle_weight_at_valence_top": 0.76, "quasiparticle_weight_at_conduction_bottom": 0.79, "gap_between_the_same_states_in_r²SCAN_eV": 0.64, "gap_between_the_same_states_with_bare_exchange_eV": 4.8, "band_gap_with_spin_orbit_eV": 0.4, "least_direct_gap_with_spin_orbit_eV": 0.4}, "measured": ["Measured: band gap 0.4 eV."], "structure": {"cell": {"a": 4.095, "c": 22.098}, "sites": [["Tl", "3a", 0, 0, 0], ["Bi", "3b", 0, 0, 0.5], ["S", "6c", 0, 0, 0.2376]], "relaxed_in": "r²SCAN+rVV10", "starting_structure": "a measured one from the Crystallography Open Database"}, "ground_state": {"method": "r²SCAN+rVV10", "program": "dft", "energy_above_hull_meV_per_atom": 0, "band_gap_eV": 0.6, "band_gap_with_spin_orbit_eV": 0.08, "magnetic_order": "none"}, "notes_on_the_results": {"notes": ["G₀W₀ starts from r²SCAN without rVV10, whose gap on this structure is 0.64 eV.", "On 196 k-points, with the screening and the empty bands cut off at 100 eV, G₀W₀'s gap is an unconverged 0.77 eV. Extrapolating the mesh, from 100 and 196 points, changes that by +0.01 eV. Extrapolating the basis, by runs with harder PAW files and cutoffs of up to 400 eV on a coarser mesh, and by a remainder that is fitted to higher cutoffs in small cells, changes it by +0.16 eV. The numerical error is about ±0.06 eV, mostly from the basis.", "With the coupling, r²SCAN's least direct gap is 0.11 eV. Its bands are taken not to be inverted, since the states on the gap's two sides don't exchange their weights on the elements."]}, "run_times": {"this_property": ["G₀W₀@r²SCAN quasiparticle energies with their ground state, 5 runs (4 atoms): from 3 s (4 k-points, 263 bands, 100 eV screening cutoff) to 21 s (4 k-points, 1,971 bands, 400 eV screening cutoff) on 4 vCPUs (AMD EPYC), summing to 45 s.", "G₀W₀@r²SCAN quasiparticle energies with their ground state (4 atoms, 196 k-points, 263 bands, 100 eV screening cutoff): 20 s on 16 vCPUs (Intel Xeon).", "r²SCAN+rVV10 single point with band energies (4 atoms, 256 k-points, bands at 38 k-points): 4 s on 4 vCPUs (AMD EPYC).", "r²SCAN single point, 2 runs (4 atoms): 3 s (100 k-points) and 3 s (392 k-points) on 4 vCPUs (AMD EPYC).", "r²SCAN single point with band energies, 3 runs (4 atoms): from 3 s (256 k-points, bands at 14 k-points) to 5 s (256 k-points, bands at 150 k-points) on 4 vCPUs (AMD EPYC), summing to 11 s.", "r²SCAN+SOC single point with band energies (4 atoms, 196 k-points, with a search for the band edges over many further k-points): 6 s on 16 vCPUs (Intel Xeon).", "r²SCAN+SOC single point with band energies (4 atoms, 196 k-points, bands at 7 k-points): 5 s on 4 vCPUs (AMD EPYC).", "Together these used 12 vCPU-minutes."]}}